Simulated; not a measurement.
{"formula": "KAg2AsBr6", "space_group": "R3", "property": "refractive index and optical absorption", "method": {"name": "r²SCAN+rVV10 by independent particles, moved to HSE06's gap, without excitons, local fields, phonons or spin–orbit coupling", "program": "dft", "known_error": "In our tests on 54 crystals with direct gaps over 1.2 eV, it missed the refractive index measured below the gap by 3% on average, while Abbe numbers were about a quarter too high, and absorption near the edge was often only half the measured."}, "notes": ["The onsets share the error of HSE06's gap. In our tests on 80 compounds of Cu or Ag, HSE06 missed the measured gap by 0.35 eV on average, and was usually too narrow.", "Coordinates of k are in the reciprocal axes of the conventional cell.", "The remaining notes are on the crystal's structure and ground state.", "r²SCAN+rVV10 puts Cu's and Ag's filled d levels too high, so such a compound's gap is typically 1 to 2 eV too narrow, and can close."], "caution": "The crystal's structure or ground state is in some doubt; see the notes after the results.", "values": {"refractive_index_at_long_wavelengths": 2.19, "electronic_permittivity": 4.79, "refractive_index_at_589_nm": 2.32, "refractive_index_at_589_nm_by_polarisation": {"across c": 2.33, "along c": 2.31}, "birefringence_at_long_wavelengths": 0.008, "birefringence_at_589_nm": 0.016, "abbe_number": 11, "onset_of_direct_absorption_at_1_per_μm_eV": 3.16, "onset_above_band_gap_eV": 0.15, "onset_of_direct_absorption_at_10_per_μm_eV": 3.52, "direct_absorption_at_589_nm_per_μm": 0, "efficiency_of_an_ideal_solar_cell_0.5_μm_thick_by_direct_absorption_percent": 3.0}, "structure": {"cell": {"a": 7.181, "c": 19.732}, "sites": [["K", "3a", 0, 0, 0], ["Ag", "3a", 0, 0, 0.1811], ["Ag", "3a", 0, 0, 0.7137], ["As", "3a", 0, 0, 0.5238], ["Br", "9b", 0.0149, 0.3518, 0.1116], ["Br", "9b", 0.0795, 0.7279, 0.2693]], "relaxed_in": "r²SCAN+rVV10", "starting_structure": "a calculated one from the Alexandria database"}, "ground_state": {"method": "r²SCAN+rVV10", "program": "dft", "energy_above_hull_meV_per_atom": 56, "magnetic_order": "none"}, "notes_on_the_results": {"notes": ["Every transition is moved up by 0.84 eV, which makes the least direct gap 3.07 eV, as in HSE06. The band gap in HSE06 is 3.01 eV, and without phonons nothing is absorbed between the two.", "The transition across r²SCAN+rVV10's least direct gap, at a point near k = (0, 0, 0.17), is weak: its Kane energy 2|p|²/m is 0.18 eV, as a mean over polarisations (0.27 across c and 0.00 along c). The first transition at that point whose mean Kane energy is 1 eV or more lies 0.99 eV higher.", "Some polarisation reaches 1 per μm at 3.12 eV, and at 3.37 eV all of them do, a spread of 0.26 eV. By axis, it is first reached at 3.12 eV across c and 3.37 eV along c.", "Up to 10 eV, the mean ε₂, smoothed by 0.1 eV, has peaks of 6.3 at 4.1 eV, 5.6 at 6.0 eV and 3.4 at 8.3 eV.", "Sunlight (AM1.5G) offers 1.8 mA/cm² above the band gap of 3.01 eV, of which a film 500 nm thick on a mirror, with no reflection at its front, absorbs 1.2 by direct transitions. With only the radiative loss of a perfect absorber with that gap, a film's efficiency would be 3.0%.", "The remaining notes are on the crystal's structure and ground state.", "The crystal's relaxation moved far from the starting structure."]}, "run_times": {"this_property": ["HSE06 single point with band energies (10 atoms, 50 k-points, bands at 3 k-points): 43 s on 16 vCPUs (Intel Xeon).", "r²SCAN+rVV10 single point with independent-particle optics (10 atoms, 4×4×4 k-mesh, 105 bands, k·p interpolation between the k-points): 57 s on 4 vCPUs (Intel Xeon).", "r²SCAN+rVV10 single point with independent-particle optics (10 atoms, 4×4×4 k-mesh, 1 k-point for the optics, 20 empty bands): 56 s on 4 vCPUs (Intel Xeon).", "Together these used 19 vCPU-minutes."]}}